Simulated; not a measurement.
{"formula": "K3GdSi2O7", "space_group": "P6_3/mcm", "property": "relaxed structure and formation energy", "method": {"name": "r²SCAN", "program": "dft", "known_error": "On oxides and halides in our tests, it missed measured formation enthalpies by 0.07 eV per atom and volumes by 1% on average. Its competing phases and elements may have used any of our builds. Put on one zero, their energies agreed within 0.13 meV per atom in nine of ten, but about one magnetic run in fifty ended in another state."}, "notes": ["A learned potential took the relaxation's first steps, and DFT finished it. No distortion of lower symmetry was looked for, except any that an order of spins or orbitals brings, so the crystal may be unstable against one.", "The hull is built from a list of measured and predicted phases of these elements, in the same method. Most of those were relaxed by a learned potential and then loosely by DFT, which in a few left the potential's cell as it was.", "A label such as K1 counts that element's sites, in the structure's order.", "The gap in r²SCAN is typically 20 to 30% too narrow, by our tests.", "r²SCAN can choose the wrong magnetic order, or give one to a crystal that really has none."], "caution": "Some of these results are doubtful; see the notes after them.", "structure": {"cell": {"a": 9.94, "c": 14.452}, "sites": [["K", "2b", 0, 0, 0], ["K", "4c", "1/3", "2/3", 0.25], ["K", "12k", 0.3314, 0, 0.0896], ["Gd", "2a", 0, 0, 0.25], ["Gd", "4d", "1/3", "2/3", 0], ["Si", "12k", 0.3411, 0, 0.6433], ["O", "6g", 0.595, 0, 0.25], ["O", "12k", 0.178, 0, 0.6463], ["O", "24l", 0.1543, 0.4761, 0.593]], "relaxed_in": "r²SCAN", "before_relaxation": {"source": "a measured one from the Crystallography Open Database", "space_group": "P6_3/mcm", "cell": {"a": 9.936, "c": 14.43}, "sites": [["K", "2b", 0, 0, 0], ["K", "4c", "1/3", "2/3", 0.25], ["K", "12k", 0.3311, 0, 0.091], ["Gd", "2a", 0, 0, 0.25], ["Gd", "4d", "1/3", "2/3", 0], ["Si", "12k", 0.3415, 0, 0.6434], ["O", "6g", 0.5955, 0, 0.25], ["O", "12k", 0.1782, 0, 0.6463], ["O", "24l", 0.154, 0.4759, 0.593]]}}, "values": {"formation_energy_eV_per_atom": -2.912, "energy_above_hull_meV_per_atom": 0, "cohesive_energy_eV_per_atom": 5.67, "band_gap_eV": 4.17, "gap_is_direct": false, "least_direct_gap_eV": 4.18, "density_g_per_cm3": 3.57, "volume_Å3_per_atom": 15.85, "magnetic_order": "ferromagnetic", "kind_of_order_is_decided_in_this_method": false, "net_moment_μB_per_formula_unit": 7.0, "dimensions_of_bonding": 3, "is_polar": false, "nearest_neighbours_Å": {"Si–O": 1.62, "Gd–O": 2.28, "K–O": 2.76}, "neighbours": {"K1": "6 O at 2.76 Å", "K2": "9 O (6 at 2.92 and 3 at 3.02 Å)", "K3": "9 O (8 at 2.77 to 3.03 and 1 at 3.50 Å) and 4 Si (1 at 3.35, 1 at 3.37 and 2 at 3.43 Å) [1 more O at 3.73 Å]", "Gd1": "6 O at 2.32 Å [GdO₆ trigonal prism]", "Gd2": "6 O at 2.28 Å [GdO₆ octahedron, angles 88 to 95°]", "Si": "4 O (3 at 1.62 and 1 at 1.67 Å) [SiO₄ tetrahedron]", "O1": "2 Si at 1.67 Å (135° apart) and 4 K (2 at 3.02 and 2 at 3.50 Å)", "O2": "1 Si at 1.62 Å, 1 Gd at 2.32 Å and 3 K (1 at 2.76 and 2 at 2.97 Å)", "O3": "1 Si at 1.62 Å, 1 Gd at 2.28 Å and 4 K at 2.77 to 3.03 Å"}, "shortest_distances_of_other_pairs_Å": {"Si–Si": 3.08, "K–K": 3.54, "K–Gd": 3.57, "Gd–Si": 3.72}, "lowest_mixture_of_other_formulas": [{"formula": "K2SiO3", "space_group": "Cmce", "share_of_atoms": 0.692, "formation_energy_eV_per_atom": -2.538, "structure_is_by_analogy": true}, {"formula": "Gd2SiO5", "space_group": "C2/c", "share_of_atoms": 0.308, "formation_energy_eV_per_atom": -3.571, "structure_is_by_analogy": true}], "energy_above_that_mixture_meV_per_atom": -57}, "measured": ["Measured at an unlisted temperature: a = 9.936 Å and c = 14.430 Å (Vidican et al., Journal of Solid State Chemistry 170, 203, 2003; COD 1536006). The relaxed volume is 0.2% larger. In the measured cell, the relaxed fractional coordinates put every atom within 0.02 Å of its measured place.", "Measured: volume 15.82 Å³/atom (diffraction)."], "notes_on_the_results": {"notes": ["The lowest orders that were compared lie within 1 meV per magnetic atom of each other, so in this method the crystal would order only below about 10 K, if at all, unless other pairs of spins couple more strongly.", "Through its 6 O, each Gd shares corners with 6 Si. Through its 4 O, Si shares corners with 3 Gd and 1 Si (Si–O–Si 135°). That count leaves out K.", "The formation energy is relative to bcc K, ferromagnetic hcp Gd, diamond Si and O₂ molecules.", "The K₂SiO₃ in the mixture lies 5 meV per atom below a measured form, which is in space group P2_1/c (COD 1530995).", "Another structure of this formula, one built by analogy with a form of K₃LuSi₂O₇, in space group P6_3/mmc, lies 6 meV per atom above the crystal.", "The relaxed crystal is itself among the listed phases, one from the Materials Project, and the Materials Project or the COD lists a sample in its space group.", "The magnetic order is undecided, since the lowest states are too close to rank with confidence.", "The band gap runs from the top of the valence bands at Γ in the majority spin to the bottom of the conduction bands at Γ in the other. The least direct gap within one spin lies at Γ."]}, "run_times": {"relaxation_and_ground_state": ["The learned potential PET-OMat, first guess at the structure, which DFT may not use (78 atoms): 18 s on 4 vCPUs (AMD EPYC).", "r²SCAN single point, 22 runs (spin-polarised): from 13 s (78 atoms, 2×2×2 k-mesh, light settings) to 91 s (78 atoms, 48 k-points) on 16 vCPUs (AMD EPYC), summing to 15 min.", "r²SCAN relaxation (78 atoms, 18 k-points, spin-polarised, 4 steps): 50 s on 16 vCPUs (AMD EPYC).", "r²SCAN single point with band energies, 2 runs (78 atoms, 48 k-points, spin-polarised): 51 s (bands at 3 k-points) and 2.2 min (bands at 34 k-points) on 16 vCPUs (AMD EPYC).", "Together these used 5.0 vCPU-hours."]}}